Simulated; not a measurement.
{"formula": "Ca2Pd4CuSb3", "space_group": "P-4m2", "property": "plasma frequency and Fermi velocity", "method": {"name": "r²SCAN", "program": "The DFT code and BoltzTraP2 26.3.1", "known_error": "In our tests on 28 metals, its plasma frequencies missed the measured ones by 13% in the median and were mostly too high, most of all in the magnets Fe and FeSn, at 1.7 and 2.6 times the measured."}, "notes": ["BoltzTraP2 interpolated the bands from 1560 irreducible k-points. The sums over the Fermi surface are at 300 K, without spin–orbit coupling. The plasma frequency is Drude's, unscreened. All electrons are taken to have one mean free path λ, which isn't calculated. Correlations that make electrons heavier are left out."], "values": {"plasma_frequency_eV": 4.08, "rms_fermi_velocity_1e5_m_per_s": 5.58, "resistivity_times_mean_free_path_1e-16_ohm_m2": 17.2, "lowest_plasma_frequency_eV": 3.09, "highest_plasma_frequency_eV": 4.5, "resistivity_times_mean_free_path_along_best_axis_1e-16_ohm_m2": 14.5, "resistivity_times_mean_free_path_along_worst_axis_1e-16_ohm_m2": 27.1}, "structure": {"cell": {"a": 4.441, "c": 10.717}, "sites": [["Ca", "2g", 0, 0.5, 0.2539], ["Pd", "1a", 0, 0, 0], ["Pd", "1b", 0.5, 0.5, 0], ["Pd", "2g", 0, 0.5, 0.6237], ["Cu", "1c", 0.5, 0.5, 0.5], ["Sb", "1d", 0, 0, 0.5], ["Sb", "2g", 0, 0.5, 0.8628]], "relaxed_in": "r²SCAN", "starting_structure": "a calculated one from the Alexandria database"}, "ground_state": {"method": "r²SCAN", "program": "dft", "energy_above_hull_meV_per_atom": 51, "magnetic_order": "none"}, "notes_on_the_results": {"notes": ["The plasma frequency is 4.50 eV in the ab plane and 3.09 along c, with a root mean square of 4.08. On their own k-mesh, these sums have 0.43 states per eV and atom at the Fermi level.", "The resistivity times λ is 14.5 × 10⁻¹⁶ Ω m² in the ab plane and 27.1 along c, with a harmonic mean of 17.2."]}, "run_times": {"this_property": ["r²SCAN single point with band energies (10 atoms, 200 k-points, bands at 50 k-points): 29 s on 4 vCPUs (AMD EPYC).", "r²SCAN single point with band energies, 9 runs (10 atoms, 200 k-points): from 13 s (bands at 105 k-points) to 59 s (bands at 637 k-points) on 16 vCPUs (AMD EPYC), summing to 5.7 min.", "BoltzTraP2, band interpolation and Boltzmann transport, 5 runs (10 atoms): from 4 s (6 bands, 50 irreducible k-points) to 20 s (7 bands, 1,560 irreducible k-points) on 4 vCPUs (AMD EPYC), summing to 39 s.", "Together these used 95 vCPU-minutes."]}}